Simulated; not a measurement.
{"material": "amorphous SiO₂/largely crystalline HfO₂ with an oxide layer of Gd, at 10.9×10¹⁴ cations/cm²", "family": "thinner and thicker dipole layers between amorphous silica and largely crystalline hafnia", "design": {"dopant": "Gd", "codopant": null, "share": 50, "cations": 12}, "added_cations_1e14_per_cm2": {"Gd": 10.88}, "method": "Learned potentials made this structure. NEP89 quenched the two films, and PET-MAD relaxed them, and then, with every mass set to 25 u, melted the middle of the stack at 5000 K, held it at 3200 K for 4.5 ps, cooled it to 1400 K in 9 ps and then to 100 K, and relaxed it. r²SCAN in VASP at 420 eV (PAW, Γ point, dipole correction) then relaxed it for up to 12 steps, towards 0.12 eV/Å. Atoms tagged 0 stayed where the potentials put them, and those tagged 2 moved as one body. A threshold shift is the vacuum step of a blank, which is the same stack with a layer of HfO₂, less this stack's. The learned potential is poor for open 4f shells, so it melted Y in place of Gd, and only the DFT relaxation tells the two apart. There Gd is trivalent, with its 4f electrons held in the core, so their levels are left out of the gap. Our DFT code has no PAW file of Eu, Gd or Yb with 4f in the core, so VASP calculated these cells. The undoped ones are our DFT code's. The blank's layer has as many cations as this one. What HSE06 adds to the blank is taken from a blank with eight. No cell was tested for whether bonds still join the silica to the hafnia.", "check_against_measurements": "At this dose the method failed its check. With La, Al and Y, mean shifts from the blank were 0.37 V off, where predicting no shift gives 0.29, though the three came out in the measured order. From the stack with no layer, which wasn't the check's zero, they were 0.20 V off. The measured values were interpolated or scaled from other doses, and the other elements and quantities are unchecked at this one. Measured with Gd alone, in other stacks: about −0.35 V from a cap of unknown dose, though +0.11 V without the gate's silicon overlayer (Caraveo-Frescas et al., Applied Physics Letters, 2012).", "limits": "There is no silicon channel, gate metal or fixed charge, and the layer was put at the interface by hand. The potentials have no explicit long-range electrostatics. PET-MAD's energies favour large dipoles more than r²SCAN's do, so it probably exaggerates differences between layers. The slab's free faces can set its gap. The melt's height is fixed by an assumed volume for each oxide, which the added thickness mostly repeats.", "note": "This is one small glass. Its step scatters from glass to glass by 0.6 to 1.2 V, depending on the layer, so only the mean of many is a prediction. A state's shares are of its weight inside VASP's PAW spheres, and another division would give other shares.", "zero_of_the_shifts": "The blank only adds HfO₂ to HfO₂, which should shift nothing, yet its vacuum step lies 0.41 ± 0.05 V from that of the stack with no layer, for an unknown cause. So the zero of these shifts is unsure by about that much, and those from the blank were mostly more negative than the measured ones.", "threshold_shift_of_all_cells_V": {"mean": -0.701, "standard_error": 0.078, "cells": 128, "mean_from_the_stack_with_no_layer": -0.291}, "r2SCAN": {"vacuum_step_hafnia_less_silica_eV": 0.095, "slab_gap_eV": 3.839, "highest_filled_state_shares": {"O": 0.94, "Si": 0.0, "Hf": 0.06, "Gd": 0.0}, "lowest_empty_state_shares": {"O": 0.52, "Si": 0.2, "Hf": 0.03, "Gd": 0.25}, "threshold_shift_V": -1.331, "largest_force_left_eV_per_angstrom": 0.091, "dopants": {"Gd": {"effective_coordination_number": 5.3, "oxygen_bond_angstrom": 2.296, "share_of_its_oxygens_on_Si": 0.39, "share_of_its_oxygens_on_Hf": 0.56}}, "Si_O_Si_bridges": 41, "oxygens_on_one_Si": 13, "O_O_bonds": 0}, "structure_from_the_learned_potentials": {"cell_angstrom": [10.5, 10.5, 31.0], "elements": "O Si O O Si Si O O O O O Si O Si O Si O O Si O O O O Si Si O Si O Si O Si O O O Si Si O O Si O O O Si O Si O Si Si Si O O O Si Si O O O Si O O O O O O O Si O O O O O O O O O Hf Hf O O O O O O O O Hf O O O O O O O Hf O O O O O O Hf Hf O O O O Hf O Hf Hf O O O Hf Hf O O O O Hf O O O Hf O Hf O O O Hf Hf Hf O Hf O Hf O Hf Hf Hf Hf O O Hf Gd O Gd O Gd Gd Gd O Gd Gd O O O Gd O Gd O Gd O O O Gd O O O O O O O Gd", "tags": "100000110010011000101101101111001010101110010001001100001110001000001010212211122222122112221212211112211111122111121221112122222222221111221111111111111111111111111111111111", "positions_angstrom": [[8.349, 9.449, 9.948], [5.124, 1.172, 6.52], [5.323, 3.706, 8.858], [8.865, 1.651, 6.223], [7.66, 2.62, 6.742], [10.136, 1.412, 7.193], [10.463, 0.651, 15.694], [3.927, 0.465, 10.659], [8.237, 4.099, 6.49], [4.528, 6.225, 8.864], [9.677, 6.101, 12.686], [8.641, 9.618, 8.35], [7.549, 8.554, 5.499], [4.836, 1.643, 14.569], [3.594, 3.953, 12.765], [0.167, 6.698, 8.884], [8.772, 8.165, 7.648], [3.753, 8.69, 9.325], [2.941, 10.046, 9.724], [9.89, 0.076, 8.072], [9.525, 3.531, 10.702], [4.882, 1.332, 12.891], [0.75, 8.021, 8.088], [8.09, 6.566, 12.996], [1.431, 9.616, 12.288], [2.434, 0.303, 8.384], [7.184, 8.783, 10.885], [0.903, 3.44, 17.117], [3.192, 5.182, 11.784], [3.316, 4.556, 10.287], [5.025, 7.752, 8.909], [9.002, 6.321, 5.68], [6.147, 1.799, 10.589], [10.246, 2.674, 8.222], [9.818, 0.436, 14.184], [6.013, 2.256, 9.055], [0.471, 0.297, 12.926], [3.163, 4.462, 7.461], [0.086, 2.797, 9.832], [4.086, 6.396, 12.378], [6.269, 9.902, 11.65], [3.552, 1.296, 6.14], [1.809, 5.321, 7.159], [2.832, 9.831, 13.028], [9.44, 5.14, 6.708], [1.423, 5.681, 8.712], [2.34, 0.419, 6.774], [0.429, 6.742, 11.883], [8.935, 7.883, 6.04], [7.305, 10.165, 7.626], [1.641, 9.72, 10.673], [1.361, 2.206, 10.502], [4.047, 4.688, 8.853], [1.264, 8.144, 6.539], [5.156, 1.198, 8.158], [0.493, 4.634, 6.438], [6.214, 7.907, 9.959], [5.323, 0.709, 11.475], [8.844, 9.696, 14.073], [9.471, 5.82, 8.186], [0.996, 1.225, 6.369], [10.416, 8.448, 5.635], [7.793, 7.775, 11.966], [2.024, 6.709, 6.292], [6.22, 2.295, 6.03], [6.49, 9.203, 6.578], [7.465, 2.416, 8.346], [5.609, 8.139, 7.433], [10.396, 7.092, 10.404], [2.268, 9.375, 6.252], [1.619, 5.67, 11.926], [5.518, 10.246, 5.843], [4.386, 4.941, 25.451], [6.552, 4.83, 21.907], [6.871, 10.19, 23.684], [8.346, 3.19, 25.071], [2.037, 3.219, 21.498], [0.792, 8.586, 21.858], [5.919, 6.686, 19.804], [1.621, 3.187, 23.685], [4.389, 8.439, 25.448], [6.868, 3.191, 23.688], [9.593, 3.199, 23.483], [4.389, 1.44, 25.448], [8.776, 4.391, 17.694], [5.756, 4.941, 23.978], [4.346, 10.192, 23.491], [1.202, 2.862, 19.67], [7.792, 0.551, 16.767], [1.621, 6.687, 23.687], [1.946, 1.435, 25.498], [9.641, 1.442, 25.437], [5.907, 8.478, 21.725], [0.507, 4.938, 23.97], [8.796, 10.164, 19.593], [7.2, 8.441, 25.499], [1.946, 4.935, 25.5], [5.994, 10.21, 19.741], [8.469, 5.877, 20.216], [6.003, 1.579, 21.835], [7.418, 9.987, 21.239], [0.511, 8.436, 23.968], [4.342, 6.692, 23.493], [6.301, 5.811, 16.884], [3.707, 3.742, 20.58], [3.624, 5.598, 15.372], [10.446, 4.271, 18.845], [9.168, 3.269, 20.242], [4.684, 7.023, 16.649], [0.511, 1.436, 23.967], [7.202, 1.439, 25.498], [9.963, 1.515, 18.142], [3.522, 7.136, 18.371], [4.889, 8.401, 19.611], [9.346, 9.974, 17.648], [1.946, 8.438, 25.499], [3.178, 1.371, 21.477], [6.87, 6.69, 23.689], [1.624, 10.188, 23.682], [7.086, 6.75, 21.448], [0.7, 1.512, 21.903], [0.82, 4.862, 21.784], [9.639, 4.942, 25.444], [4.645, 2.06, 20.309], [9.641, 8.439, 25.439], [8.347, 6.688, 25.072], [4.341, 3.196, 23.493], [9.594, 6.691, 23.483], [7.199, 4.94, 25.501], [3.092, 3.186, 25.077], [8.347, 10.189, 25.069], [5.758, 1.44, 23.977], [9.597, 10.191, 23.483], [3.093, 10.186, 25.074], [8.44, 8.256, 21.449], [1.65, 7.506, 17.524], [8.476, 8.342, 16.908], [7.505, 3.029, 21.511], [3.093, 6.686, 25.077], [5.759, 8.441, 23.976], [2.038, 10.142, 21.421], [0.734, 9.228, 17.659], [6.452, 3.0, 19.713], [9.977, 1.347, 20.24], [9.336, 3.702, 12.965], [3.959, 1.446, 18.463], [9.152, 2.503, 16.232], [3.253, 1.962, 14.818], [1.518, 4.488, 15.302], [7.167, 9.116, 15.23], [3.424, 7.925, 13.952], [8.983, 1.827, 13.987], [1.715, 1.364, 17.889], [6.919, 4.964, 18.816], [9.478, 4.387, 15.067], [1.166, 0.226, 19.739], [5.357, 7.755, 14.834], [8.905, 6.185, 16.23], [0.947, 8.087, 12.65], [2.385, 2.026, 12.741], [5.389, 0.325, 15.345], [5.27, 4.891, 14.041], [5.42, 8.778, 17.571], [0.639, 6.344, 16.232], [7.29, 5.172, 12.898], [10.344, 6.818, 21.091], [3.292, 9.015, 20.471], [0.94, 3.347, 13.521], [5.752, 2.95, 14.834], [0.619, 6.156, 19.014], [2.869, 8.074, 16.021], [8.453, 1.198, 21.611], [8.011, 7.115, 14.488], [5.736, 0.433, 17.568]]}, "structure_after_r2SCAN": {"cell_angstrom": [10.5, 10.5, 31.0], "elements": "O Si O O Si Si O O O O O Si O Si O Si O O Si O O O O Si Si O Si O Si O Si O O O Si Si O O Si O O O Si O Si O Si Si Si O O O Si Si O O O Si O O O O O O O Si O O O O O O O O O Hf Hf O O O O O O O O Hf O O O O O O O Hf O O O O O O Hf Hf O O O O Hf O Hf Hf O O O Hf Hf O O O O Hf O O O Hf O Hf O O O Hf Hf Hf O Hf O Hf O Hf Hf Hf Hf O O Hf Gd O Gd O Gd Gd Gd O Gd Gd O O O Gd O Gd O Gd O O O Gd O O O O O O O Gd", "tags": "100000110010011000101101101111001010101110010001001100001110001000001010212211122222122112221212211112211111122111121221112122222222221111221111111111111111111111111111111111", "positions_angstrom": [[8.354, 9.455, 9.95], [5.124, 1.172, 6.52], [5.323, 3.706, 8.858], [8.865, 1.651, 6.223], [7.66, 2.62, 6.742], [10.136, 1.412, 7.193], [10.284, 0.378, 15.478], [3.906, 0.44, 10.655], [8.237, 4.099, 6.49], [4.528, 6.225, 8.864], [9.625, 6.002, 12.652], [8.641, 9.618, 8.35], [7.549, 8.554, 5.499], [4.738, 1.534, 14.561], [3.523, 3.855, 12.776], [0.167, 6.698, 8.884], [8.772, 8.165, 7.648], [3.753, 8.69, 9.325], [2.923, 10.027, 9.714], [9.89, 0.076, 8.072], [9.626, 3.71, 10.586], [4.847, 1.286, 12.873], [0.75, 8.021, 8.088], [8.011, 6.401, 12.868], [1.328, 9.529, 12.2], [2.434, 0.303, 8.384], [7.196, 8.754, 10.878], [0.701, 3.202, 16.93], [3.168, 5.084, 11.787], [3.293, 4.499, 10.266], [5.025, 7.752, 8.909], [9.002, 6.321, 5.68], [6.139, 1.767, 10.58], [10.246, 2.674, 8.222], [9.618, 0.211, 13.979], [6.013, 2.256, 9.055], [0.271, 0.14, 12.737], [3.163, 4.462, 7.461], [0.144, 2.85, 9.793], [4.061, 6.31, 12.318], [6.261, 9.867, 11.635], [3.552, 1.296, 6.14], [1.809, 5.321, 7.159], [2.702, 9.834, 12.965], [9.44, 5.14, 6.708], [1.423, 5.681, 8.712], [2.34, 0.419, 6.774], [0.387, 6.625, 11.874], [8.935, 7.883, 6.04], [7.305, 10.165, 7.626], [1.605, 9.65, 10.598], [1.37, 2.141, 10.43], [4.047, 4.688, 8.853], [1.264, 8.144, 6.539], [5.156, 1.198, 8.158], [0.493, 4.634, 6.438], [6.228, 7.916, 9.921], [5.311, 0.674, 11.469], [8.664, 9.458, 13.823], [9.471, 5.82, 8.186], [0.996, 1.225, 6.369], [10.416, 8.448, 5.635], [7.768, 7.662, 11.884], [2.024, 6.709, 6.292], [6.22, 2.295, 6.03], [6.49, 9.203, 6.578], [7.465, 2.416, 8.346], [5.609, 8.139, 7.433], [10.385, 7.053, 10.402], [2.268, 9.375, 6.252], [1.581, 5.561, 11.93], [5.518, 10.246, 5.843], [4.201, 4.614, 25.16], [6.384, 4.494, 21.588], [6.685, 9.863, 23.392], [8.16, 2.864, 24.779], [1.859, 2.904, 21.249], [0.622, 8.299, 21.585], [5.772, 6.398, 19.528], [1.435, 2.86, 23.393], [4.203, 8.112, 25.156], [6.682, 2.865, 23.396], [9.408, 2.872, 23.192], [4.203, 1.113, 25.157], [8.597, 4.113, 17.48], [5.57, 4.614, 23.687], [4.16, 9.866, 23.2], [0.998, 2.564, 19.447], [7.661, 0.277, 16.533], [1.435, 6.36, 23.396], [1.761, 1.108, 25.207], [9.455, 1.116, 25.145], [5.743, 8.137, 21.471], [0.322, 4.611, 23.678], [8.626, 9.878, 19.362], [7.015, 8.115, 25.208], [1.76, 4.608, 25.208], [5.823, 9.928, 19.61], [8.297, 5.558, 19.927], [5.815, 1.282, 21.595], [7.285, 9.666, 21.034], [0.325, 8.11, 23.676], [4.157, 6.366, 23.201], [6.048, 5.472, 16.567], [3.52, 3.443, 20.334], [3.472, 5.456, 15.28], [10.239, 3.964, 18.659], [8.95, 2.956, 19.994], [4.521, 6.828, 16.547], [0.325, 1.11, 23.675], [7.016, 1.113, 25.206], [9.776, 1.246, 17.926], [3.348, 6.851, 18.222], [4.745, 8.135, 19.466], [9.212, 9.729, 17.438], [1.761, 8.112, 25.207], [2.976, 1.08, 21.256], [6.684, 6.363, 23.397], [1.438, 9.861, 23.39], [6.926, 6.416, 21.167], [0.507, 1.199, 21.639], [0.635, 4.534, 21.496], [9.454, 4.616, 25.152], [4.448, 1.76, 20.112], [9.455, 8.112, 25.148], [8.161, 6.362, 24.78], [4.155, 2.869, 23.202], [9.408, 6.365, 23.191], [7.013, 4.613, 25.21], [2.906, 2.86, 24.786], [8.162, 9.862, 24.777], [5.572, 1.113, 23.685], [9.411, 9.864, 23.191], [2.908, 9.86, 24.783], [8.266, 7.93, 21.183], [1.515, 7.243, 17.335], [8.317, 8.114, 16.732], [7.32, 2.687, 21.257], [2.907, 6.36, 24.786], [5.573, 8.114, 23.685], [1.836, 9.86, 21.168], [0.557, 8.927, 17.44], [6.265, 2.584, 19.417], [9.792, 1.052, 19.996], [9.19, 3.519, 12.816], [3.767, 1.167, 18.286], [8.939, 2.272, 16.038], [3.157, 1.907, 14.783], [1.492, 4.23, 15.129], [6.997, 8.916, 15.085], [3.294, 7.844, 13.853], [8.78, 1.599, 13.783], [1.571, 1.089, 17.629], [6.684, 4.606, 18.551], [9.321, 4.186, 14.882], [0.973, -0.059, 19.487], [5.225, 7.518, 14.723], [8.876, 5.978, 16.109], [0.936, 7.985, 12.596], [2.352, 1.88, 12.62], [5.183, 0.13, 15.242], [5.316, 4.842, 14.149], [5.286, 8.54, 17.45], [0.598, 6.149, 15.942], [7.222, 5.015, 12.656], [10.188, 6.515, 20.817], [3.119, 8.781, 20.219], [0.806, 3.118, 13.358], [5.712, 2.786, 14.901], [0.4, 5.867, 18.687], [2.773, 7.943, 15.932], [8.271, 0.893, 21.366], [7.808, 6.848, 14.383], [5.641, 0.23, 17.483]]}, "run_times": ["melt and quench of 2 cells with the learned potential PET-MAD, 64 runs (174 atoms): 2,160 to 6,438 s each on 4 vCPUs (AMD EPYC, Intel Xeon).", "r²SCAN relaxation in VASP, 128 runs (174 atoms): 1,332 to 7,507 s each on 16 vCPUs (AMD EPYC, Intel Xeon).", "HSE06 single point in VASP, 4 runs (174 atoms): 1,498 to 1,744 s each on 16 vCPUs (AMD EPYC)."]}